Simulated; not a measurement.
{"formula": "MgZn7Se8", "space_group": "F-43m", "property": "point defect", "of": {"defect": "interstitial Zn"}, "method": {"name": "r²SCAN supercell at one k-point, searched from several starting structures in PBEsol, corrected for its size, and set against HSE06's band edges, with the energies of the states that are stable or nearly so from a larger supercell of 128 atoms", "program": "VASP 6.6.1, with our DFT code for the band edges and the permittivity, and pydefect 0.10.1 for the correction", "known_error": "This sort of defect wasn't checked systematically, but donors' levels deeper than 0.1 eV were 0.4 eV from measured ones on average, and anion vacancies' 0.6 eV; formation energies were 0.5 eV off for Schottky and Frenkel pairs, nearly all in halides, and a like calculation of neutral oxygen vacancies was 0.8 eV off; those tests had no larger supercell."}, "notes": ["Each charge's spin was chosen in PBEsol, at a k-point that splits degenerate levels, so a higher one may be the true one. Only its likeliest places were calculated, so a lower one may have been missed. Only the nearest neighbours are listed, so longer bonds may be left out. HSE06 often makes so wide a gap too narrow, by a few tenths of an eV or, in the widest, by over 2 eV, so levels may lie further from one edge or both than is given, and one just inside the true gap may be missed. The edges' error also passes into the formation energies of charged states, and of those with a shallow or localised carrier.", "The remaining notes are on the crystal's structure and ground state.", "The gap in r²SCAN is typically 20 to 30% too narrow, by our tests."], "caution": "Some of these results are doubtful; see the notes after them.", "values": {"host_band_gap_eV": 2.49, "stable_charges": [2, 0], "further_charges_may_be_stable": true, "transition_levels": [{"charges": "+2/0", "above_valence_band_eV": 1.99, "below_conduction_band_eV": 0.5}], "formation_energy_with_fermi_level_at_valence_band_top_eV": {"+2": -1.01, "+1": 1.09, "0": 2.98}, "formation_energy_with_fermi_level_in_mid_gap_eV": 1.48, "growth_for_these_energies": {"favours_the_defect": "most", "chemical_potentials_from_elements_at_0_K_eV": {"Zn": 0.0}, "in_equilibrium_with": ["the phases into which the crystal would decompose, in its place", "elemental Zn"]}, "opposite_growth": {"chemical_potentials_from_elements_at_0_K_eV": {"Zn": -1.67}, "in_equilibrium_with": ["the phases into which the crystal would decompose, in its place", "solid ZnSe from the Materials Project", "solid MgSe₂ from the Materials Project"], "adds_to_formation_energy_eV": 1.67}, "capture_of_a_carrier": {"charge_before": 0, "captures": "hole", "zero_phonon_line_eV": 1.88, "relaxation_energy_eV": 0.35, "mean_phonon_energy_meV": 24, "huang_rhys_factor": 14.7, "classical_barrier_to_nonradiative_capture_eV": 1.68, "emission_peak_if_radiative_eV": 1.53, "emission_width_at_300_K_eV": 0.33}}, "structure": {"cell": {"a": 11.402}, "sites": [["Mg", "4a", 0, 0, 0], ["Zn", "4b", 0.5, 0.5, 0.5], ["Zn", "24g", 0, 0.25, 0.25], ["Se", "16e", 0.128, 0.128, 0.128], ["Se", "16e", 0.6251, 0.6251, 0.6251]], "relaxed_in": "r²SCAN", "starting_structure": "an ordered model of a disordered alloy, made by putting other elements into a structure from the Materials Project or the Crystallography Open Database and relaxing it with the learned potential PET-OMat"}, "ground_state": {"method": "r²SCAN", "program": "our DFT code", "energy_above_hull_meV_per_atom": 9, "magnetic_order": "none"}, "notes_on_the_results": {"notes": ["Charges from +2 to 0 were calculated, in a supercell of 64 atoms whose images lie 11.4 Å apart. There, at one mean-value k-point, away from Γ, VASP relaxed 22 defect structures with PBEsol, and then, with r²SCAN, the best at each charge that the defect held. A relaxation stops, often at its first step in the second functional, once it is predicted to gain under 4 meV more in the first or 8 meV in the second, and that gain is counted. One that runs out of steps may have up to 50 meV left. The size correction (after Kumagai and Oba) uses a static permittivity of 9.1.", "Aligned by the mean electrostatic potential, HSE06's valence-band top lies 0.33 eV below r²SCAN's, and its conduction-band bottom 0.20 eV above r²SCAN's, whose gap is 1.95 eV with the supercell's settings. Unless it is said below, a deep level stays put while those edges move, so its depth changes by that edge's shift.", "With r²SCAN, VASP also relaxed the states that are stable or nearly so in a larger supercell, of 128 atoms whose images lie 16.1 Å apart, and corrected them likewise. That changed their energies by +0.04 eV at +2, +0.02 eV at +1 and +0.04 eV at 0. The results include those changes, while the structures, the relaxation that follows a capture and any other state's energy are the first cell's. Counting from the valence-band top, the first cell alone gave (+2/0) at 1.99 eV.", "The level (+2/0) takes more than one electron at once (negative U), and there the charge +1 lies 0.11 eV higher.", "At a charge of +2, it has 4 Se at 2.47 Å and 4 Zn at 2.97 to 3.00 Å. At a charge of 0, it has 3 Zn at 2.49 to 2.53 Å, 1 Mg at 2.64 Å and 5 Se at 2.83 to 3.03 Å.", "These energies put the crystal 9 meV per atom above its competing phases of other formulas, which is within the functional's error, so it is taken as level with them, which narrows the chemical potentials' range or fixes them.", "At a charge of 0 the defect can capture a hole from the valence-band top, which frees 1.88 eV. The atoms then move, by 3.1 amu^½ Å in mass-weighted distance, and give 0.35 eV to phonons, so the emission peaks at 1.53 eV. Of that relaxation, 0.08 eV is the correction for the cell's size, mostly for the ions' polarisation beyond it. The motion and its forces are only those within the cell. By the forces that set off that motion, the phonons' mean energy is 24 meV, and so the Huang–Rhys factor is 15. That makes the band 0.21 eV wide at half its height in the cold, and 0.33 eV at 300 K. The two states' parabolas cross 1.7 eV up, which is the classical barrier to capture without light. Any error in HSE06's gap passes into these energies. This capture is at the level (+1/0), 1.88 eV above the valence-band top and 0.61 eV below the conduction-band bottom. That isn't among the levels above, since the state at a charge of +1 misses being stable by 0.11 eV where it comes nearest. In that state, with one unpaired electron and 43% of the atoms' spin on one Zn, it has 3 Zn at 2.58 Å, 1 Mg at 2.77 Å and 6 Se at 2.77 to 3.02 Å. Stiff modes rule the phonons' mean energy, so the Huang–Rhys factor is a lower bound. In our tests in GaN, this method's emission peaks were 0.15 to 0.9 eV too low.", "No run was made at a negative charge, since the search stops where PBEsol shows no level of the defect's own for more electrons, so such a state isn't ruled out.", "With the Fermi level less than 0.50 eV above the valence-band top its energy is below zero, so it would form until it had pushed the Fermi level back."]}, "run_times": {"this_property": ["Our DFT code, r²SCAN single point (16 atoms, 3×3×3 k-mesh): 11 s on 4 vCPUs (AMD EPYC).", "Our DFT code, HSE06 single point with band energies (16 atoms, 3×3×3 k-mesh, bands at 1 k-point): 47 s on 16 vCPUs (AMD EPYC).", "Our DFT code, r²SCAN single point with band energies (16 atoms, 4×4×4 k-mesh, bands at 4 k-points): 15 s on 4 vCPUs (AMD EPYC).", "Our DFT code, r²SCAN DFPT Γ-point phonons, permittivity and Born charges with their ground state (16 atoms, 4×4×4 k-mesh, further k-points of its own for the field's response): 81 s on 16 vCPUs (AMD EPYC).", "pydefect, finite-size charge corrections, 19 runs: 1 to 4 s each on 4 vCPUs (AMD EPYC), summing to 44 s.", "Its runs, timed or not, include those on the perfect crystal, and any on an element, but not those behind its hull of competing phases."]}}